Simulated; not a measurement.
{"step": "the O vacancy + H₂ → 2 H on its cations", "site": "a vacancy of O", "place": "0.7 Å into the amorphous SiO₂ from interface 1, GaN(1-100) under SiO₂", "stack": "SiO₂ on GaN(1-100)", "series": ["the reactions of one O vacancy (at O260, a vacancy of O) in a stack of SiO₂ on GaN(1-100), by the reagent"], "model": "The clean cell has 269 atoms and is 12.7 × 10.4 Å in the plane. It repeats 13 Å of GaN and 12 Å of amorphous SiO₂, with no vacuum. In the plane the GaN has r²SCAN's lattice constant (a = 3.184 Å). The film is one small, fully bonded network of about 2.2 g/cm³, which stands in for the glass. Each face has seven Ga–O and seven N–Si bonds to the film. The cell is one of 48 networks that were annealed by switching bonds under a model of springs, with four H atoms on chosen sorts of site. The learned potential PET-MAD relaxed the lowest, and r²SCAN chose among eight for a low energy, a clean gap, a small field in the channel and a usual density. The cell was aged until 47 anneals and pushes with PET-MAD proposed nothing that r²SCAN put 0.01 eV lower. r²SCAN then relaxed its atoms and its period. A real interface has many local structures, and this is only one.", "method": "Plane-wave PAW DFT in our DFT code, with waves that fade out about a cutoff of 510 eV and end at 561, the one k-point (¼, ¼, ¼) and 0.01 eV of Gaussian smearing. A model of springs sketched routes for this step, with its possible partners and the sides from which they meet. PET-MAD and another learned potential followed those, and proposed 3 routes. The meta-GGA r²SCAN took a single point at each one's top, and relaxed the ends of each, with all atoms free in a fixed lattice. It ran a climbing-image nudged elastic band of five inner images on 2 of them, and the one with about the lowest top is given, with a preference for the named bonds and for low ends. The screened hybrid HSE06 then relaxed that route's ends and band again. The values in the double range-separated hybrid HISS are single points on HSE06's structures. The values in r²SCAN+rVV10 and the GGA RPBE are single points on r²SCAN's structures. The periodic images of each stage's fitted dipole are removed by this study's own model of layered dielectrics. Every functional's start, top and end were solved with a search for lower electronic states. This is one step at one site of one model, and another mechanism can be lower. The energies have no vibrations, tunnelling or temperature.", "known_errors": "Against 10 measured activation energies of H₂'s reaction with dangling bonds and of the H's loss, with zero-point terms, HSE06 was 0.35 eV off on average (16% of their size). That missed our marks, but beat predicting no change between like cases. The others' mean misses were: HISS 0.36 eV (17%), r²SCAN 0.39 eV (18%). At the Si and Ge of a channel, its barriers counted from H₂ in the gas were on average 0.33 eV too low (21%), and its energies to free an H atom 0.48 eV too high (18%). Some of the measured barriers count from H₂ dissolved in the oxide, which could move that first error by 0.1 eV (6%) either way. Those are all in Si, SiGe, SiC or SiO₂, and no other material's, passivant's or step's energy was checked. In 162 cases drawn at random, a wider search from another seed found a top over 0.1 eV lower in r²SCAN for 11, by up to 1.05 eV (65% of its barrier). In 124 cases, VASP's r²SCAN barrier on the same structures differed by 0.01 eV on average (0.9%). A site alone was relaxed once from the clean stack's structure, with no search for lower forms. ", "notes": ["In HSE06 and r²SCAN the program warned that an end may lie above its minimum, which would make the barrier from it too low.", "In HSE06 the path dips at least 0.12 eV under its start on that side of the top, so the barrier from that dip is higher.", "In r²SCAN the path passes a well of at least 0.32 eV, so it is more than one step, and only one of its tops was climbed.", "In r²SCAN the path dips at least 0.32 eV under its end on that side of the top, so the barrier from that dip is higher.", "The two paths differ in whether Ga153–H270 changes, so some of the functionals' spread may come from that.", "HSE06's end relaxed to another structure than r²SCAN's, with an atom over 0.7 Å away, so their reaction energies and the barriers from there can't be compared."], "conventions": "The reaction energy is the end's less the start's. Each is this route's own local minimum, with the reactants or the products side by side, and their lowest form can lie well under it. Atoms keep their numbers in the clean stack, but for added ones and the site's own H, which follow those, and z runs across the layers. Each near atom is given in one periodic image, so a bond may cross the cell's edge. An IAO charge is an atom's charge in our DFT code's intrinsic atomic orbitals.", "bonds_in_HSE06": {"broken": ["Ga153–Si172", "H270–H271"], "formed": ["Ga153–H271", "Si172–H270"]}, "barrier_eV": {"HSE06": 1.71, "HISS": 1.86, "r²SCAN": 1.68, "r²SCAN+rVV10": 1.68, "RPBE": 1.62}, "reverse_barrier_eV": {"HSE06": 1.06, "HISS": 1.19, "r²SCAN": 0.7, "r²SCAN+rVV10": 0.69, "RPBE": 0.52}, "reaction_energy_eV": {"HSE06": 0.66, "HISS": 0.66, "r²SCAN": 0.98, "r²SCAN+rVV10": 0.99, "RPBE": 1.1}, "eV over the neutral site alone and H₂ in the gas": {"start": {"HSE06": 0.37, "HISS": 0.33, "r²SCAN": 0.28, "r²SCAN+rVV10": 0.17, "RPBE": 0.62}, "top": {"HSE06": 2.08, "HISS": 2.19, "r²SCAN": 1.96, "r²SCAN+rVV10": 1.86, "RPBE": 2.24}, "end": {"HSE06": 1.03, "HISS": 0.99, "r²SCAN": 1.26, "r²SCAN+rVV10": 1.16, "RPBE": 1.71}}, "agreement_of_the_functionals": "The hybrids' path and the others' join different structures, so their values can't be compared.", "paths": {"HSE06": {"distance_along_it_angstrom": [0.0, 0.9, 4.02, 5.07, 7.97, 10.54, 11.47], "uncorrected_energy_eV": [0.0, 0.04, -0.12, -0.12, 0.05, 1.71, 0.66], "lengths_angstrom": {"Ga153–Si172": [2.4, 2.41, 2.39, 2.39, 2.41, 2.72, 3.17], "Ga153–H271": [4.33, 4.07, 4.93, 4.82, 3.87, 1.98, 1.55], "Si172–H270": [3.29, 3.11, 2.94, 3.1, 2.86, 1.63, 1.48], "H270–H271": [0.74, 0.74, 0.74, 0.74, 0.74, 1.11, 1.84]}}, "r²SCAN": {"distance_along_it_angstrom": [0.0, 1.31, 2.93, 4.71, 5.71, 7.07, 8.27], "uncorrected_energy_eV": [0.0, 0.03, 0.13, 1.68, 0.66, 0.94, 0.98], "lengths_angstrom": {"Ga153–Si172": [2.4, 2.41, 2.42, 2.72, 3.19, 3.29, 3.06], "Ga153–H270": [3.89, 4.09, 3.92, 3.09, 3.36, 2.67, 1.93], "Ga153–H271": [4.34, 3.83, 3.32, 1.98, 1.54, 1.51, 1.58], "Si172–H270": [3.33, 3.01, 2.55, 1.64, 1.47, 1.44, 1.48], "H270–H271": [0.74, 0.74, 0.74, 1.11, 1.82, 1.76, 2.03]}}}, "hydrogen's_vibrations_in_r²SCAN": {"moving_atoms_with_all_others_held": ["H270", "H271"], "harmonic_modes_per_cm": {"start": [208, 318, 433, 477, 614, 4465], "top": ["1133i", 761, 1055, 1105, 1671, 1852], "end": [699, 848, 973, 1041, 1845, 2206], "H₂ in the gas": [4437]}, "zero_point_energy_to_add_eV": {"barrier": {"H": -0.004, "D": -0.003}, "top_over_H₂_in_the_gas": {"H": 0.12, "D": 0.09}, "reverse_barrier": {"H": -0.072, "D": -0.051}, "reaction_energy": {"H": 0.068, "D": 0.048}}}, "rates": {"about": "Estimates as (kT/h) exp(−barrier/kT), with any zero-point term above, and with no entropy or tunnelling. They are for atoms that already lie as at that end, so the supply of a reactant isn't in them. A barrier under 0.15 eV has none, nor has a path with no top between its ends, or an end that is held or that lies over a dip. The isotope ratio is from the harmonic partition functions of the modes above. An error of 0.1 eV is a factor of 18 at 125 °C, and of 6 at 400 °C.", "forward at 125 °C": {"log10_per_second": {"r²SCAN": -8.3, "r²SCAN+rVV10": -8.3, "RPBE": -7.5}, "rate_over_that_with_D_for_every_moving_H": 2.1}, "forward at 400 °C": {"log10_per_second": {"r²SCAN": 0.6, "r²SCAN+rVV10": 0.6, "RPBE": 1.0}, "rate_over_that_with_D_for_every_moving_H": 2.0}, "reverse at 125 °C": {"log10_per_second": {"HSE06": 0.4, "HISS": -1.2}, "rate_over_that_with_D_for_every_moving_H": 2.0}, "reverse at 400 °C": {"log10_per_second": {"HSE06": 5.7, "HISS": 4.8}, "rate_over_that_with_D_for_every_moving_H": 1.7}}, "electrons_in_HSE06": {"gap of GaN, eV": 3.21, "start": {"iao_charges": {"H270": 0.01, "H271": 0.0, "Si172": 1.35, "Ga153": 0.51}, "localised orbitals over the valence edge of GaN": [{"eV": 0.44, "spin": "both", "filling": 1.0, "largest_shares": {"Si172": 0.22, "Ga153": 0.21, "N130": 0.09, "N135": 0.07}}]}, "top": {"iao_charges": {"H270": -0.14, "H271": 0.09, "Si172": 1.42, "Ga153": 0.52}, "localised orbitals over the valence edge of GaN": [{"eV": 1.34, "spin": "both", "filling": 1.0, "largest_shares": {"H270": 0.28, "Ga153": 0.16, "H271": 0.15, "Si172": 0.07}}]}, "end": {"iao_charges": {"H270": -0.15, "H271": -0.13, "Si172": 1.42, "Ga153": 0.72}, "localised orbitals over the valence edge of GaN": [{"eV": 0.12, "spin": "both", "filling": 1.0, "largest_shares": {"H270": 0.27, "H271": 0.16, "O244": 0.09, "O214": 0.06}}]}}, "ends_in_HSE06": {"start": [{"atom": "H270", "bonds_angstrom": {"H271": 0.739}}, {"atom": "H271", "bonds_angstrom": {"H270": 0.739}}, {"atom": "Si172", "bonds_angstrom": {"O214": 1.606, "O244": 1.621, "N151": 1.769, "Ga153": 2.402}, "bond_angles_degrees": [91.7, 103.7, 104.7, 112.1, 116.4, 122.9]}, {"atom": "Ga153", "bonds_angstrom": {"N135": 2.014, "N130": 2.015, "N155": 2.081, "Si172": 2.402}, "bond_angles_degrees": [93.3, 96.0, 104.4, 106.0, 109.4, 143.4]}], "end": [{"atom": "H270", "bonds_angstrom": {"Si172": 1.477}}, {"atom": "H271", "bonds_angstrom": {"Ga153": 1.553}}, {"atom": "Si172", "bonds_angstrom": {"H270": 1.477, "O214": 1.626, "O244": 1.648, "N151": 1.857}, "bond_angles_degrees": [93.8, 93.8, 95.6, 99.3, 128.4, 153.8]}, {"atom": "Ga153", "bonds_angstrom": {"H271": 1.553, "N135": 1.945, "N130": 1.955, "N155": 2.039}, "bond_angles_degrees": [106.1, 107.2, 108.4, 110.1, 110.5, 114.2]}]}, "near_atoms_in_HSE06_angstrom": {"start": {"H271": [-1.62, -0.2, 2.03], "H270": [-1.77, 0.31, 1.51], "Si172": [0.09, -1.35, -0.64], "Ga153": [0.17, 0.75, -1.8], "O258": [0.1, 1.84, 1.16], "O214": [1.42, -1.78, 0.14], "O244": [-1.25, -1.91, 0.08], "O266": [-3.1, -0.1, -0.44], "N151": [0.15, -2.25, -2.17], "Si169": [0.84, 2.96, 0.23], "O232": [3.33, -0.02, -0.47], "N155": [0.3, 2.81, -1.52], "N130": [-1.45, 0.33, -2.92], "Si171": [-2.78, -1.66, -0.44], "Si168": [0.01, 1.87, 2.8], "Si187": [2.97, -1.56, -0.32], "N135": [1.77, 0.31, -2.94], "O203": [0.61, 0.55, 3.5], "Ga129": [-1.44, -1.62, -3.04], "Ga133": [1.77, -1.64, -3.0], "Ga154": [3.36, 0.91, -2.03], "O212": [-2.62, 2.91, 1.11], "O254": [-1.52, 2.13, 3.27], "O240": [-2.82, -2.02, 2.73], "H161": [0.1, -4.51, -0.41], "Ga131": [-1.37, 3.5, -2.62], "Ga149": [0.16, -4.21, -1.9], "O247": [-1.13, -1.13, 4.43], "Ga137": [1.76, 3.51, -2.78], "Ga117": [-1.42, 0.96, -4.72], "Si165": [-2.35, -2.11, 4.26]}, "top, those over 0.1 Å from the start": {"H271": [0.0, 0.0, 0.0], "H270": [-0.07, -0.59, 0.94], "Si172": [0.05, -1.54, -0.37], "O214": [1.49, -2.06, 0.12], "O244": [-1.36, -2.22, 0.05], "O266": [-2.94, -0.15, -0.41], "N151": [0.13, -2.21, -2.07], "O232": [3.2, -0.06, -0.47], "O254": [-1.56, 2.03, 3.22], "O240": [-2.77, -1.82, 2.6], "Si165": [-2.37, -2.03, 4.15]}, "end, those over 0.1 Å from the start": {"H271": [0.23, 0.09, -0.65], "H270": [-0.12, -0.78, 0.94], "Si172": [0.03, -1.73, -0.18], "Ga153": [0.19, 0.87, -1.98], "O214": [1.52, -2.29, 0.14], "O244": [-1.42, -2.49, 0.05], "O266": [-2.81, -0.21, -0.41], "N151": [0.12, -2.18, -1.98], "O232": [3.06, -0.11, -0.49], "Si171": [-2.81, -1.81, -0.44], "Si187": [2.96, -1.7, -0.35], "O254": [-1.56, 2.03, 3.22], "O240": [-2.77, -1.82, 2.57], "H161": [0.1, -4.64, -0.44], "Si165": [-2.37, -2.02, 4.12]}}, "other_routes_in_r²SCAN": ["Its top lies 0.00 eV over the given one's, and in it Si172–H271 also forms."], "run_times": ["r²SCAN relaxation in our DFT code (269 atoms): 61 s on 16 vCPUs (AMD EPYC).", "r²SCAN single point with a search for lower states in our DFT code, 5 runs (268 to 270 atoms): 144 to 578 s each on 16 vCPUs (AMD EPYC, Intel Xeon).", "sketches of the reaction's routes from a model of springs: 4 s on 2 vCPUs (AMD EPYC).", "searches for saddles and their ends with a learned potential, and not DFT (270 atoms): 34 s on one shared H100.", "r²SCAN single point in our DFT code, 3 runs (270 atoms): 58 to 124 s each on 16 vCPUs (AMD EPYC, Intel Xeon, Intel Xeon 6975P-C).", "r²SCAN relaxation of a reaction's end in our DFT code, 9 runs (268 to 270 atoms): 85 to 544 s each on 16 vCPUs (AMD EPYC, Intel Xeon).", "search of the reaction's routes with the learned potential PET-MAD (270 atoms): 686 s on 16 vCPUs (Intel Xeon).", "r²SCAN elastic band in our DFT code, 2 runs (270 atoms): 1,546 to 3,210 s each on 16 vCPUs (Intel Xeon 6975P-C).", "HSE06 relaxation in our DFT code (269 atoms): 459 s on 16 vCPUs (AMD EPYC).", "HSE06 single point with a search for lower states in our DFT code (269 atoms): 43 s on one H200.", "HSE06 relaxation of a reaction's end in our DFT code, 3 runs (268 to 270 atoms): 407 to 978 s each on 16 vCPUs (AMD EPYC, Intel Xeon).", "HSE06 elastic band in our DFT code (270 atoms): 6,002 s on 32 vCPUs (Intel Xeon).", "HSE06 single point with a search for lower states in our DFT code, 4 runs (268 to 270 atoms): 737 to 1,002 s each on 32 vCPUs (AMD EPYC).", "HISS single point with a search for lower states in our DFT code, 4 runs (268 to 270 atoms): 856 to 2,052 s each on 32 vCPUs (AMD EPYC, Intel Xeon).", "HISS single point with a search for lower states in our DFT code (269 atoms): 66 s on one H200.", "RPBE single point with a search for lower states in our DFT code, 5 runs (268 to 270 atoms): 110 to 196 s each on 16 vCPUs (AMD EPYC, Intel Xeon).", "r²SCAN+rVV10 single point with a search for lower states in our DFT code, 5 runs (268 to 270 atoms): 142 to 332 s each on 16 vCPUs (AMD EPYC, Intel Xeon).", "r²SCAN displacements of hydrogen in our DFT code, 3 runs (270 atoms): 370 to 1,319 s each on 16 vCPUs (AMD EPYC, Intel Xeon)."]}